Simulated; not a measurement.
{"formula": "Ti2Zn2C", "space_group": "R-3m", "property": "Bader charges", "method": {"name": "r²SCAN, with Bader's analysis of the density", "program": "our DFT code", "known_error": "In our tests on over 100 crystals, our DFT code's and VASP's mean charges of an element differed by 0.01 e in the median, and by about 0.3 e at most, in perchlorates, where our DFT code's match a calculation with all the electrons."}, "notes": ["A Bader charge is not an oxidation state: in a salt it's usually smaller, and in an alloy it also counts how the atoms share the space.", "Our own script averages the atoms' charges, and gives any maximum of the density on a bond between two like atoms of a non-metal or metalloid to those atoms.", "Electrons between the atoms, as in an electride, count as an atom's unless the density has a maximum there."], "values": {"mean_charges_e": {"Ti": 1.43, "Zn": -0.39, "C": -2.08}, "mean_basin_volumes_Å3": {"Ti": 10.2, "Zn": 18.5, "C": 12.5}}, "structure": {"cell": {"a": 3.017, "c": 26.622}, "sites": [["Ti", "6c", 0, 0, 0.3766], ["Zn", "6c", 0, 0, 0.1277], ["C", "3a", 0, 0, 0]], "relaxed_in": "r²SCAN", "starting_structure": "a calculated one from the Alexandria database"}, "ground_state": {"method": "r²SCAN", "program": "our DFT code", "energy_above_hull_meV_per_atom": 109, "magnetic_order": "none"}, "run_times": {"this_property": ["Our DFT code, r²SCAN single point with Bader charges (5 atoms, 1,352 k-points): 19 s on 4 vCPUs (Intel Xeon)."]}}